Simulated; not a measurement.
{"formula": "ZnSeO4·H2O", "space_group": "C2/c", "property": "elastic stiffness", "method": {"name": "r²SCAN, from the stresses under strains of about 1% with the atoms relaxed, at 0 K", "program": "dft", "known_error": "In our tests of r²SCAN on semiconductors and insulators without moments, the bulk modulus was typically 6% from the measured one (167 crystals), and the shear modulus 4%, mostly too high (57)."}, "notes": ["The constants are the independent ones, in Voigt's notation, with x along a and y in the plane of a and b.", "The first three moduli are a polycrystal's, as Hill's means of Reuss's and Voigt's bounds, and they give the sound speeds and the Debye temperature. The hydrostatic bulk modulus is a single crystal's, in the limit of zero pressure. The minimum conductivity is Cahill's estimate of what vibrations alone would carry in the same solid fully disordered, at high temperature, and isn't the crystal's.", "An elastically stable crystal can still have unstable vibrations.", "The remaining notes are on the crystal's structure and ground state.", "The gap in r²SCAN is typically 20 to 30% too narrow, by our tests."], "structure": {"cell": {"a": 6.997, "b": 8.063, "c": 7.62, "beta": 116.27}, "sites": [["Zn", "4c", 0.25, 0.25, 0], ["H", "8f", 0.081, 0.0485, 0.7025], ["Se", "4e", 0, 0.4149, 0.25], ["O", "4e", 0, 0.8788, 0.25], ["O", "8f", 0.0124, 0.3002, 0.078], ["O", "8f", 0.2158, 0.467, 0.8456]], "relaxed_in": "r²SCAN", "starting_structure": "a calculated one from the Materials Project"}, "values": {"bulk_modulus_GPa": 54.2, "shear_modulus_GPa": 24.2, "young_modulus_GPa": 63.3, "poisson_ratio": 0.31, "elastically_stable": true, "elastic_constants_GPa": {"C11": 121, "C12": 58.3, "C13": 31.4, "C22": 84.2, "C23": 31.0, "C33": 80.5, "C44": 22.3, "C55": 34.3, "C66": 18.5, "C15": -22.5, "C25": -9.5, "C35": -11.9, "C46": 5.3}, "density_g_per_cm3": 3.9, "hydrostatic_bulk_modulus_GPa": 49.9, "bulk_modulus_bounds_GPa": [49.9, 58.5], "shear_modulus_bounds_GPa": [22.5, 26.0], "universal_anisotropy_index": 0.96, "bulk_over_shear_modulus": 2.24, "young_moduli_along_x_y_z_GPa": [72.1, 52.3, 66.5], "linear_compressibilities_along_x_y_z_per_TPa": [4.21, 6.35, 9.49], "longitudinal_sound_speed_km_per_s": 4.71, "transverse_sound_speed_km_per_s": 2.49, "mean_sound_speed_km_per_s": 2.79, "debye_temperature_K": 376, "minimum_lattice_thermal_conductivity_W_per_m_K": 1.1}, "ground_state": {"method": "r²SCAN", "program": "dft", "energy_above_hull_meV_per_atom": 0, "magnetic_order": "none"}, "run_times": {"this_property": ["r²SCAN relaxation in a fixed cell for the elastic constants, 9 runs (18 atoms, 96 k-points): from 11 s (2 steps) to 22 s (7 steps) on 16 vCPUs (AMD EPYC), summing to 2.4 min."]}}